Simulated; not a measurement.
{"series": "Core levels after a step on Si(100)-(2×1), with one H on each dimer atom: a precursor of Co binds at Si–H and loses Cp as CpH", "what_changes": "the rest of the precursor", "about": "These values are gathered from the members' own records, and the series may have further members that aren't given here. A pair of members is compared in the methods that have both. The methods disagree on it if two put it in opposite orders, each by more than any stated margin, and it's otherwise too close to tell if one is within that margin. Signs are counted likewise. A percentage is null where the mean size is within the margin. Agreement between methods doesn't show that they're right.", "quantities": [{"quantity": "Co 2p3/2 binding energy from the clean face's vacuum level, in eV", "methods_and_checks": ["Plane-wave PAW DFT in VASP 6.6.1, as the difference of total energies with and without a core hole, corrected on a surface for the hole's periodic images. Each functional takes the same structure, which r²SCAN+rVV10 in our DFT code relaxed, mostly from a learned potential's proposal. Each element's binding energies are tied to one measured line, so the functionals' agreement on their size shows little, and it's their changes between members that test them. The runs have a frozen core, and on our test molecules r²SCAN's 2p shifts of Al, Si, P and S were on average 6 to 7% larger than all-electron PySCF's, by up to 0.6 eV, and some metals' were off by as large a share or more. A small shift whose initial- and final-state parts nearly cancel can be off by a larger one. A member with unlike atoms of an element gives the sort that its note names. Unless the quantity names an element, that atom can be of another element from one member to the next, as the one that binds comes first. Outside metals each face has its own zero, its vacuum level, so a change of binding energy between faces includes that of their potentials, and spectra wouldn't show it as it stands. Members can differ in their site and coverage, and their own records have the known errors."], "members": [{"member": "CoCp(CO)₂", "note": "2p3/2 of Co in C2HCoO2, bonded to H and 2 C, and to 3 Si of the surface; its sort is unchecked against measurements", "r²SCAN": 784.22, "HSE06": 784.08, "PBEsol": 784.14}, {"member": "CoCp₂", "note": "2p3/2 of Co in C5H5Co, bonded to 5 C, and to 3 Si of the surface; its own record has a doubt; its sort is unchecked against measurements", "r²SCAN": 783.76, "HSE06": 783.96, "PBEsol": 783.49}], "agreement": {"margin": 0.1, "all methods": {"on_each_member's_sign": {"agree": 2, "disagree": 0}, "on_each_pair's_order": {"agree": 1, "disagree": 0}}, "HSE06 against r²SCAN": {"on_each_member's_sign": {"agree": 2, "disagree": 0}, "on_each_pair's_order": {"agree": 1, "disagree": 0}, "mean_difference": 0.03, "mean_absolute_difference_as_percent_of_the_mean_size": 0.0, "mean_absolute_difference_in_changes_between_members_as_percent_of_their_mean_size": 73.9}, "PBEsol against r²SCAN": {"on_each_member's_sign": {"agree": 2, "disagree": 0}, "on_each_pair's_order": {"agree": 1, "disagree": 0}, "mean_difference": -0.175, "mean_absolute_difference_as_percent_of_the_mean_size": 0.0, "mean_absolute_difference_in_changes_between_members_as_percent_of_their_mean_size": 41.3}}}, {"quantity": "C 1s binding energy from the clean face's vacuum level, in eV", "methods_and_checks": ["Plane-wave PAW DFT in VASP 6.6.1, as the difference of total energies with and without a core hole, corrected on a surface for the hole's periodic images. Each functional takes the same structure, which r²SCAN+rVV10 in our DFT code relaxed, mostly from a learned potential's proposal. Each element's binding energies are tied to one measured line, so the functionals' agreement on their size shows little, and it's their changes between members that test them. The runs have a frozen core, and on our test molecules r²SCAN's 2p shifts of Al, Si, P and S were on average 6 to 7% larger than all-electron PySCF's, by up to 0.6 eV, and some metals' were off by as large a share or more. A small shift whose initial- and final-state parts nearly cancel can be off by a larger one. A member with unlike atoms of an element gives the sort that its note names. Unless the quantity names an element, that atom can be of another element from one member to the next, as the one that binds comes first. Outside metals each face has its own zero, its vacuum level, so a change of binding energy between faces includes that of their potentials, and spectra wouldn't show it as it stands. Members can differ in their site and coverage, and their own records have the known errors."], "members": [{"member": "CoCp(CO)₂", "note": "1s of C in C2HCoO2, bonded to O and Co; its own record has a doubt; its sort is unchecked against measurements. Its energy was slow to settle, probably as electrons drifted into a level that the hole pulls down, so every functional's value may include some or all of that transfer.", "r²SCAN": 290.87, "HSE06": 291.33, "PBEsol": 290.84}, {"member": "CoCp₂", "note": "1s of C in C5H5Co, bonded to H, 2 C and Co; its own record has a doubt; its sort is unchecked against measurements. Its energy was slow to settle, probably as electrons drifted into a level that the hole pulls down, so every functional's value may include some or all of that transfer.", "r²SCAN": 289.4, "HSE06": 289.37, "PBEsol": 289.41}], "agreement": {"margin": 0.1, "all methods": {"on_each_member's_sign": {"agree": 2, "disagree": 0}, "on_each_pair's_order": {"agree": 1, "disagree": 0}}, "HSE06 against r²SCAN": {"on_each_member's_sign": {"agree": 2, "disagree": 0}, "on_each_pair's_order": {"agree": 1, "disagree": 0}, "mean_difference": 0.215, "mean_absolute_difference_as_percent_of_the_mean_size": 0.1, "mean_absolute_difference_in_changes_between_members_as_percent_of_their_mean_size": 33.3}, "PBEsol against r²SCAN": {"on_each_member's_sign": {"agree": 2, "disagree": 0}, "on_each_pair's_order": {"agree": 1, "disagree": 0}, "mean_difference": -0.01, "mean_absolute_difference_as_percent_of_the_mean_size": 0.0, "mean_absolute_difference_in_changes_between_members_as_percent_of_their_mean_size": 2.7}}}, {"quantity": "shift from the substrate's own line, of a surface atom that the species has changed, in eV", "methods_and_checks": ["Plane-wave PAW DFT in VASP 6.6.1, as the difference of total energies with and without a core hole, corrected on a surface for the hole's periodic images. Each functional takes the same structure, which r²SCAN+rVV10 in our DFT code relaxed, mostly from a learned potential's proposal. Each element's binding energies are tied to one measured line, so the functionals' agreement on their size shows little, and it's their changes between members that test them. The runs have a frozen core, and on our test molecules r²SCAN's 2p shifts of Al, Si, P and S were on average 6 to 7% larger than all-electron PySCF's, by up to 0.6 eV, and some metals' were off by as large a share or more. A small shift whose initial- and final-state parts nearly cancel can be off by a larger one. A member with unlike atoms of an element gives the sort that its note names. Unless the quantity names an element, that atom can be of another element from one member to the next, as the one that binds comes first. Outside metals each face has its own zero, its vacuum level, so a change of binding energy between faces includes that of their potentials, and spectra wouldn't show it as it stands. Members can differ in their site and coverage, and their own records have the known errors."], "members": [{"member": "CoCp(CO)₂", "note": "2p3/2 of surface Si bonded to 3 Si, and to Co of the species; its sort is unchecked against measurements", "r²SCAN": 0.21, "HSE06": 0.19, "PBEsol": 0.24}, {"member": "CoCp₂", "note": "2p3/2 of surface Si bonded to 3 Si, and to Co of the species; its sort is unchecked against measurements", "r²SCAN": -0.21, "HSE06": -0.23, "PBEsol": -0.17}], "agreement": {"margin": 0.1, "all methods": {"on_each_member's_sign": {"agree": 2, "disagree": 0}, "on_each_pair's_order": {"agree": 1, "disagree": 0}}, "HSE06 against r²SCAN": {"on_each_member's_sign": {"agree": 2, "disagree": 0}, "on_each_pair's_order": {"agree": 1, "disagree": 0}, "mean_difference": -0.02, "mean_absolute_difference_as_percent_of_the_mean_size": 9.5, "mean_absolute_difference_in_changes_between_members_as_percent_of_their_mean_size": 0.0}, "PBEsol against r²SCAN": {"on_each_member's_sign": {"agree": 2, "disagree": 0}, "on_each_pair's_order": {"agree": 1, "disagree": 0}, "mean_difference": 0.035, "mean_absolute_difference_as_percent_of_the_mean_size": 16.7, "mean_absolute_difference_in_changes_between_members_as_percent_of_their_mean_size": 2.4}}}]}